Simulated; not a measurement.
{"formula": "BeSnSb2", "space_group": "I-42d", "property": "Seebeck coefficient against doping and temperature", "of": {"carriers": "electrons"}, "method": {"name": "Boltzmann equation at a constant relaxation time, on r²SCAN's bands with spin–orbit coupling and without rVV10", "program": "The DFT code and BoltzTraP2 26.3.1", "known_error": "In our tests on six undoped semimetals at 300 K, it had the wrong sign in four, and missed the measured coefficients by 9 to 177 μV/K. In later tests with the DFT code on ScAs and WSi₂, whose bands overlap by over 1 eV, it had the right signs, and missed their small coefficients by up to 7 μV/K. In our tests on 18 doped crystals with gaps under 1 eV in r²SCAN, it missed 76 measured coefficients by 24 μV/K in the median, and nine in ten by under 100."}, "notes": ["BoltzTraP2 interpolated the bands from 211 k-points that symmetry leaves distinct, and misses further points near the edges by about 2 meV.", "Each mass is that of one parabolic band with as many electrons and the same conductivity or Seebeck coefficient. Those are of the electrons alone, and count the undoped crystal's own among them.", "The values without an axis are for grains of all orientations side by side.", "While one sign of carrier conducts, the coefficient depends on how the relaxation time changes with energy, and not on its length. The second set of values has scattering in proportion to the density of states, which in doped crystals missed measurements by more, nearly always falling short, and sometimes had the wrong sign.", "Doping only moves the Fermi level in the static crystal's bands, which is crude at 10²¹ per cm³. Phonon drag and polarons are left out, and whether the crystal can be so doped or so heated isn't calculated.", "The remaining notes are on the crystal's structure and ground state.", "With spin–orbit coupling a gap in r²SCAN+rVV10 is usually too narrow, so it needn't be nearer the real one than the gap without."], "caution": "Some of these results are doubtful; see the notes after them.", "values": {"net_doping_per_cm3": [1e+18, 1e+19, 1e+20, 1e+21], "seebeck_coefficient_microvolt_per_K": {"300 K": [-84, -198, -77, -33], "600 K": [-7, -96, -139, -66], "900 K": [3, -33, -163, -97]}, "seebeck_coefficient_with_scattering_by_density_of_states_microvolt_per_K": {"300 K": [25, -125, -36, -2], "600 K": [32, -18, -72, -8], "900 K": [32, 16, -69, -18]}, "seebeck_coefficient_by_axis_microvolt_per_K": {"a": {"300 K": [-121, -204, -78, -31], "600 K": [-48, -129, -140, -63], "900 K": [-37, -71, -169, -92]}, "c": {"300 K": [79, -158, -67, -50], "600 K": [153, 77, -125, -94], "900 K": [152, 129, -110, -130]}}, "conductivity_over_relaxation_time_1e18_per_ohm_m_s": {"300 K": [0.33, 0.99, 8.2, 58], "600 K": [1.7, 1.9, 7.9, 58], "900 K": [4.1, 4.2, 8.1, 57]}, "conductivity_over_relaxation_time_by_axis_1e18_per_ohm_m_s": {"a": {"300 K": [0.4, 1.3, 11, 77], "600 K": [2.1, 2.4, 11, 77], "900 K": [4.9, 5.1, 11, 75]}, "c": {"300 K": [0.18, 0.36, 2.1, 20], "600 K": [1.1, 0.92, 2.1, 21], "900 K": [2.6, 2.4, 2.5, 22]}}, "undoped_seebeck_coefficient_microvolt_per_K": {"300 K": -6, "600 K": 4, "900 K": 7}, "undoped_seebeck_coefficient_with_scattering_by_density_of_states_microvolt_per_K": {"300 K": 64, "600 K": 38, "900 K": 34}, "undoped_seebeck_coefficient_by_axis_microvolt_per_K": {"a": {"300 K": -47, "600 K": -37, "900 K": -33}, "c": {"300 K": 145, "600 K": 159, "900 K": 154}}, "undoped_conductivity_over_relaxation_time_1e18_per_ohm_m_s": {"300 K": 0.32, "600 K": 1.7, "900 K": 4.1}, "undoped_conductivity_over_relaxation_time_by_axis_1e18_per_ohm_m_s": {"a": {"300 K": 0.37, "600 K": 2.1, "900 K": 4.9}, "c": {"300 K": 0.2, "600 K": 1.1, "900 K": 2.6}}, "undoped_carriers_of_each_sign_per_cm3": {"300 K": 1.5e+18, "600 K": 9.5e+18, "900 K": 2.5e+19}, "fermi_level_above_the_conduction_band_bottom_eV": {"300 K": [-0.04, 0.01, 0.14, 0.46], "600 K": [-0.05, -0.02, 0.11, 0.45], "900 K": [-0.06, -0.04, 0.08, 0.43]}, "conductivity_mass_in_electron_masses": {"300 K": [0.29, 0.3, 0.34, 0.48], "600 K": [0.33, 0.33, 0.36, 0.49], "900 K": [0.37, 0.37, 0.39, 0.49]}, "seebeck_mass_in_electron_masses": {"300 K": [0.5, 0.51, 0.58, 1.1], "600 K": [0.56, 0.56, 0.61, 1.1], "900 K": [0.64, 0.64, 0.69, 1.2]}, "highest_power_factor_over_relaxation_time_1e10_W_per_m_K2_s": {"300 K": 6.5, "600 K": 26, "900 K": 54}, "doping_at_that_power_factor_per_cm3": {"300 K": 1e+21, "600 K": 1e+21, "900 K": 1e+21}, "seebeck_coefficient_at_that_power_factor_microvolt_per_K": {"300 K": -33, "600 K": -66, "900 K": -97}, "with_a_coefficient_of_at_least_100_microvolt_per_K": {"highest_power_factor_over_relaxation_time_1e10_W_per_m_K2_s": {"300 K": 5.1, "600 K": 16, "900 K": 51}, "doping_at_that_power_factor_per_cm3": {"300 K": 4e+19, "600 K": 2e+20, "900 K": 9e+20}, "seebeck_coefficient_at_that_power_factor_microvolt_per_K": {"300 K": -117, "600 K": -101, "900 K": -101}}, "gap_of_these_bands_eV": 0.06}, "structure": {"cell": {"a": 6.054, "c": 12.141}, "sites": [["Be", "4a", 0, 0, 0], ["Sn", "4b", 0, 0, 0.5], ["Sb", "8d", 0.1978, 0.25, 0.125]], "relaxed_in": "r²SCAN+rVV10", "starting_structure": "a calculated one, made by putting other elements into a structure from the Materials Project or the Crystallography Open Database and relaxing it with the learned potential PET-OMat"}, "ground_state": {"method": "r²SCAN+rVV10", "program": "dft", "energy_above_hull_meV_per_atom": 0, "magnetic_order": "none"}, "notes_on_the_results": {"notes": ["The undoped crystal's own electrons and holes change the coefficient by 10 μV/K or more up to 10¹⁹ per cm³ at 300 K, up to 10¹⁹ at 600 K and up to 10²⁰ at 900 K, and the second set's often at heavier doping and lower temperature too. Those values, of which some even have their sign reversed, hang on the gap, and on giving electrons and holes the same relaxation time. r²SCAN usually makes a gap too narrow. HSE06 gives these bands a gap of 0.37 eV.", "The bands have a gap of 0.06 eV, against a gap of 0.26 eV without spin–orbit coupling. A narrow gap or an overlap can change much with the method, and these results with it.", "Within 0.3 eV of their bottom, the conduction bands have minima at a point near k = (0, 0, 0.78) (2 valleys). Here k is in the reciprocal axes of the conventional cell. Valleys with a barrier of under 15 meV between them count as one.", "The undoped values hang on the gap, and the coefficient above all on the assumption that electrons and holes have the same relaxation time. At 300 K the two sets disagree even in its sign, so the bands alone don't settle it.", "The highest power factor is sought among the dopings of 10¹⁷ to 10²¹ per cm³ that give the coefficient the carriers' own sign, and leave the Fermi level within 0.5 eV of the gap. At 300, 600 and 900 K it is still rising at one of those limits. At 300, 600 and 900 K its coefficient is under 100 μV/K in size, so the carriers' own conduction of heat would leave a poor thermoelectric.", "The remaining notes are on the crystal's structure and ground state.", "In r²SCAN+rVV10, a gap as narrow as this crystal's is often half the real one, or less."]}, "run_times": {"this_property": ["r²SCAN single point, 2 runs (8 atoms): 7 s (75 k-points) and 21 s (200 k-points) on 4 vCPUs (Intel Xeon).", "r²SCAN single point with band energies (8 atoms, 5×5×5 k-mesh, bands at 71 k-points): 8 s on 16 vCPUs (AMD EPYC).", "r²SCAN single point with band energies, 2 runs (8 atoms, 5×5×5 k-mesh): 7 s (bands at 9 k-points) and 15 s (bands at 6 k-points) on 4 vCPUs.", "r²SCAN+SOC single point with band energies, 4 runs (8 atoms, 75 k-points): from 45 s (bands at 27 k-points) to 2.0 min (bands at 86 k-points) on 4 vCPUs (Intel Xeon), summing to 5.2 min.", "BoltzTraP2, band interpolation and Boltzmann transport (8 atoms, 14 bands, 211 irreducible k-points): 11 s on 4 vCPUs (Intel Xeon).", "BoltzTraP2, band interpolation and search for valleys (8 atoms, 14 bands, 211 irreducible k-points): 10 s on 4 vCPUs (Intel Xeon).", "Together these used 28 vCPU-minutes."]}}